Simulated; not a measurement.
{"formula": "Cs2WBrF6", "space_group": "C2/m", "property": "refractive index and optical absorption", "method": {"name": "r²SCAN+U by independent particles, moved to HSE06's gap, without excitons, local fields, phonons or spin–orbit coupling", "program": "dft", "known_error": "We have no test on magnets, and in our tests on 54 other crystals with direct gaps over 1.2 eV, it missed the refractive index measured below the gap by 3% on average."}, "notes": ["In a magnet one shift for all transitions is crude, and those within an ion's own shell, which colour many such crystals, are missing. If p, d or f levels of W form a band edge, spin–orbit coupling mixes them, which can brighten a weak or forbidden transition, though not one that parity forbids, and can shrink the spread between polarisations.", "Spin–orbit coupling, which is left out, may change the gap and this spectrum.", "The onsets share the error of HSE06's gap. In our one test on a magnet of a 4d or 5d metal HSE06's gap was about 2 eV wider than the measured one, and in 44 magnetic insulators of 3d metals it missed by 0.7 eV on average.", "Coordinates of k are in the reciprocal axes of the conventional cell.", "The remaining notes are on the crystal's structure and ground state.", "The gap in r²SCAN+U may be too narrow, but a U on Mo or W can also open a gap in a crystal that is really a metal.", "The magnetic orders were compared without spin–orbit coupling, which is strong on W, and can change which is lowest.", "r²SCAN+U can choose the wrong magnetic order, or give one to a crystal that really has none.", "A U can give moments to a compound with one d electron that really has none, as it does the metal SrVO₃, and VO₂, whose ions really pair."], "caution": "The crystal's structure or ground state is in some doubt; see the notes after the results.", "structure": {"cell": {"a": 10.917, "b": 5.658, "c": 8.205, "beta": 112.33}, "sites": [["Cs", "4i", 0.2245, 0, 0.6851], ["W", "2a", 0, 0, 0], ["Br", "2d", 0, 0.5, 0.5], ["F", "4i", 0.1115, 0, 0.248], ["F", "8j", 0.1108, 0.2287, 0.9591]], "relaxed_in": "r²SCAN+U (U = 3 eV on W)", "starting_structure": "a calculated one from the Alexandria database"}, "values": {"refractive_index_at_long_wavelengths": 1.61, "electronic_permittivity": 2.61, "refractive_index_at_589_nm": 1.68, "refractive_index_at_589_nm_by_polarisation": {"at 37° from a": 1.66, "along b": 1.68, "at 14° from c": 1.7}, "birefringence_at_long_wavelengths": 0.029, "birefringence_at_589_nm": 0.043, "abbe_number": null, "onset_of_direct_absorption_at_1_per_μm_eV": 2.26, "onset_above_band_gap_eV": 0.16, "onset_of_direct_absorption_at_10_per_μm_eV": 6.44, "direct_absorption_at_589_nm_per_μm": 0, "efficiency_of_an_ideal_solar_cell_0.5_μm_thick_by_direct_absorption_percent": 11.1}, "ground_state": {"method": "r²SCAN+U", "program": "dft", "energy_above_hull_meV_per_atom": 25, "magnetic_order": "ferromagnetic", "kind_of_order_is_decided_in_this_method": false}, "notes_on_the_results": {"notes": ["Every transition is moved up by 0.06 eV, which makes the least direct gap 2.12 eV, as in HSE06. That is also its band gap, to within 0.02 eV.", "The transition across r²SCAN+U's least direct gap, at the zone-boundary point k = (0.5, 0.5, 0), is forbidden or nearly so: its Kane energy 2|p|²/m is under 0.01 eV. No transition at that point up to 3.0 eV higher has a mean Kane energy of 1 eV.", "Some polarisation reaches 1 per μm at 2.14 eV, and at 2.51 eV all of them do, a spread of 0.36 eV. The first polarisation lies at 5° from c and the last at 10° from a, 52° apart. In between, the strongest absorption falls back to 0.81 per μm, at 2.41 eV.", "Up to 9 eV, the mean ε₂, smoothed by 0.1 eV, has peaks of 0.17 at 2.5 eV, 3.2 at 7.0 eV and 1.7 at 8.8 eV.", "The mean index doesn't rise from 656 nm to 486, where it is 1.65 and 1.62, so it has no Abbe number.", "Sunlight (AM1.5G) offers 12.5 mA/cm² above the band gap of 2.10 eV, of which a film 500 nm thick on a mirror, with no reflection at its front, absorbs 6.7. With only the radiative loss of a perfect absorber with that gap, a film's efficiency would be 11.1%.", "The remaining notes are on the crystal's structure and ground state.", "The crystal's relaxation began in space group P-1 with 10 atoms in the primitive cell, and ended within 0.03 Å of the higher symmetry of space group C2/m.", "The magnetic order is undecided, since the lowest states are too close to rank with confidence."]}, "run_times": {"this_property": ["HSE06 single point with band energies, 2 runs (10 atoms, 48 k-points, bands at 7 k-points, spin-polarised): 40 to 68 s each on 16 vCPUs (Intel Xeon).", "PBEsol+U single point, 2 runs (10 atoms, 12 k-points, spin-polarised): 8 to 10 s each on 4 vCPUs (Intel Xeon).", "PBEsol+U search for the lowest filling of the orbitals (10 atoms, 12 k-points, spin-polarised, light settings): 59 s on 4 vCPUs (Intel Xeon).", "r²SCAN+U single point with independent-particle optics, 2 runs (10 atoms, 168 k-points, spin-polarised): 46 s (1 k-point for the optics, 23 empty bands) and 4.8 min (49 empty bands, k·p interpolation between the k-points) on 16 vCPUs.", "Together these used 2.1 vCPU-hours."]}}